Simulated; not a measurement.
{"formula": "RbTlTcBr6", "space_group": "C2/c", "property": "electric field gradients and quadrupole couplings", "method": {"name": "r²SCAN+rVV10", "program": "dft", "known_error": "In our tests on 74 crystals, none a known magnet or with a U, 83 quadrupole couplings lay typically 10% from the measured ones, but small ones can be far off, and in four salts with nearly degenerate d orbitals Fe's Mössbauer splittings were mostly 1.6 to 3 times too large."}, "notes": ["The gradients are for atoms at rest. Vzz is the tensor's principal value of largest size. A coupling is the size of eQVzz/h, for the isotope's tabulated quadrupole moment Q (Stone, IAEA, INDC(NDS)-0833, 2021). A site's number counts its element's sites in the structure's order.", "Spin–orbit coupling is left out, which can move the gradients at and beside Tl. In our tests it moved some heavy elements' by next to nothing, and Bi's in Bi₂Se₃ by over half.", "We haven't compared a gradient at Tl with measurement, so the known error doesn't cover it.", "The gradients are those of the magnetic state, whose order, uneven filling of the orbitals or slight distortion can give a site a gradient or an asymmetry that the structure's symmetry forbids. Where it makes a site's atoms differ, the largest is given. An NQR line leaves out the hyperfine field of that order, which would split it.", "The remaining notes are on the crystal's structure and ground state.", "Without a U, the gap in r²SCAN+rVV10 of a compound with moments on an open d shell can be several times too narrow.", "r²SCAN+rVV10 can choose the wrong magnetic order, or give one to a crystal that really has none."], "structure": {"cell": {"a": 7.505, "b": 14.271, "c": 12.023, "beta": 91.87}, "sites": [["Rb", "4a", 0, 0, 0], ["Tl", "4e", 0, 0.3509, 0.25], ["Tc", "4e", 0, 0.6761, 0.25], ["Br", "8f", 0.1157, 0.4493, 0.6241], ["Br", "8f", 0.1235, 0.2008, 0.6239], ["Br", "8f", 0.2113, 0.1779, 0.137]], "relaxed_in": "r²SCAN+rVV10", "starting_structure": "a calculated one from the Alexandria database"}, "values": {"sites": {"Rb": {"Vzz_1e21_V_per_m2": -2.09, "asymmetry": 0.7, "isotope": "87Rb", "quadrupole_coupling_size_MHz": 6.76, "highest_NQR_line_MHz": 3.64}, "Tl": {"Vzz_1e21_V_per_m2": 8.94, "asymmetry": 0.2}, "Tc": {"Vzz_1e21_V_per_m2": -0.4, "asymmetry": 0.2, "isotope": "99Tc", "quadrupole_coupling_size_MHz": 1.24, "highest_NQR_line_MHz": 0.206}, "Br1": {"Vzz_1e21_V_per_m2": 31.7, "asymmetry": 0.2, "Vzz_axis": "towards a neighbouring Tc", "isotope": "79Br", "quadrupole_coupling_size_MHz": 237, "highest_NQR_line_MHz": 119}, "Br2": {"Vzz_1e21_V_per_m2": 31.3, "asymmetry": 0.25, "Vzz_axis": "towards a neighbouring Tc", "isotope": "79Br", "quadrupole_coupling_size_MHz": 234, "highest_NQR_line_MHz": 118}, "Br3": {"Vzz_1e21_V_per_m2": 31.4, "asymmetry": 0.32, "Vzz_axis": "towards a neighbouring Tc", "isotope": "79Br", "quadrupole_coupling_size_MHz": 234, "highest_NQR_line_MHz": 119}}}, "ground_state": {"method": "r²SCAN+rVV10", "program": "dft", "energy_above_hull_meV_per_atom": 105, "magnetic_order": "antiferromagnetic"}, "notes_on_the_results": {"notes": ["By Löwdin's projections, Br1's p orbital along the axis of Vzz holds 1.62 electrons, and the two across it 1.89 each on average; Br2's p orbital along the axis of Vzz holds 1.62 electrons, and the two across it 1.88 each on average; Br3's p orbital along the axis of Vzz holds 1.61 electrons, and the two across it 1.88 each on average. These counts move charge from anions to cations, so they compare only between sites with like neighbours, and to about 0.03 electron. In our tests such counts followed large changes of a gradient, but not always those of about 10%.", "The remaining notes are on the crystal's structure and ground state.", "The crystal's relaxation began in space group P-31c with 18 atoms in the primitive cell, and didn't keep that symmetry."]}, "run_times": {"this_property": ["r²SCAN+rVV10 single point with electric field gradients (36 atoms, 48 k-points, spin-polarised): 96 s on 16 vCPUs (Intel Xeon).", "r²SCAN+rVV10 single point (36 atoms, 48 k-points, spin-polarised): 2.4 min on 16 vCPUs (Intel Xeon).", "Together these used 65 vCPU-minutes."]}}